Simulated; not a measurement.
{"step": "2 NH* → NH2* + N*", "face": "Mo(321)", "about": "Part of a network of reactions for the thermal atomic layer deposition of Mo on itself. The slab was cut from the crystal at rev-vdW-DF2's lattice (a = 3.149 Å), and is 8.2 Å thick, with its lowest 45% of atoms held. It has narrow (110) terraces, between close-packed steps. In rev-vdW-DF2's tests of this slab with Cl, CO and an adatom, a finer k-mesh than the energies' moved an energy of adsorption by up to 0.02 eV (0.9%), a wider cell (where the site was the same) by 0.010 eV (0.5%), and more held layers by 0.007 eV (0.4%), where the percentages are of those energies' mean size.", "method": "Plane-wave PAW DFT in our DFT code. rev-vdW-DF2 made the structures and vibrations, from starts that learned potentials proposed, and r²SCAN+rVV10, optB88-vdW and RPBE are single points on those structures. optB88-vdW is close kin to rev-vdW-DF2, so their agreement shows little, and RPBE has no dispersion, so it binds large fragments too weakly. A star marks what is adsorbed. Each fragment is alone in its cell on a clean face, where a film that grows is crowded and rough. Energies are electronic, with no zero-point energy unless they say so. The slab is Mo66, with its lowest 30 atoms held, in a cell of 1.11 nm² by 25 Å, with a dipole correction. Its k-mesh is 2×2 shifted for structures and 3×3 for energies, which are extrapolated from a Gaussian smearing of 0.2 eV. Each energy had a search for lower electronic states. rev-vdW-DF2's also tested for a magnet, and the other methods have spin only where it found one. Wavenumbers are with the slab held still, so by the reduced mass the stretch of a bond to one of its atoms is too low, by up to about half where that atom is much the lighter. Reactants and products are each at their lowest found, and apart, from runs that aren't among those timed here. Atoms count as bonded within 1.22 times the sum of their covalent radii plus 0.1 Å, and hollows of different stacking aren't told apart.", "search": "The learned potential PET-MAD began 18 scans and 40 guesses with the bonds half made, and refined the lowest, which it also tried at 24 other places. Another learned potential climbed from 32 copies of the lowest tops. DFT tried 1 of the lowest paths, and a lower one may exist. Moves between sites and conformers are taken to be faster than the step. One calculator jumped between all these structures, which is the likely cause of any warning on its trajectory's energy.", "known_errors": ["Against 15 barriers of small molecules on Ru, Rh, Ir and NiAl, derived from measurements (three are those of functionals that match molecular beams, one of them RPBE), the mean absolute error was 0.41 eV (46% of the mean size) in rev-vdW-DF2, 0.50 (55%) in r²SCAN+rVV10, 0.35 (39%) in optB88-vdW and 0.16 (18%) in RPBE. On average rev-vdW-DF2 put the 7 from the gas 0.56 eV (77%) too low, the 5 splittings on the surface 0.29 eV (31%) too low and the 3 recombinations 0.28 eV (22%) too high. In rev-vdW-DF2, 29 differences between them of over 0.2 eV (0.87 on average) were 58% off, and 86% had the right sign. So rev-vdW-DF2 missed our pass mark (0.2 eV and 25%, with differences under 50% off and 85% right in sign). RPBE met it. Trends between faces are barely tested. No measured case had a halogen, a precursor or a large ligand, or was on Mo or a silicide.", "A random 162 steps were searched again on PET-MAD alone, about three times as hard and from another seed. In rev-vdW-DF2 its top was over 0.1 eV lower (about 14% of a typical barrier) in 24, and that much higher in 11. Only 10 of the lower ones were converged saddles that lead to the products, and those were at most 0.5 eV lower.", "As a test of the program alone, VASP made r²SCAN+rVV10 single points on the same structures for 1099 steps of smaller fragments without spin. Its barriers differed from our DFT code's by a mean 0.004 eV (0.6% of their mean size), and by at most 0.03."], "outcome": "The top is a saddle that was converged on DFT's forces, with a negative curvature along its mode. DFT relaxations from its two sides gave the structures before and after it. Those could stop at 0.05 eV/Å, so either may be a shelf and no true minimum.", "top_above_the_reactants_eV": {"rev-vdW-DF2": 0.91, "r²SCAN+rVV10": 1.03, "optB88-vdW": 0.91, "RPBE": 0.95, "range": "0.12 eV, 13% of their mean size (0.12 eV without RPBE)"}, "reaction_energy_eV": {"rev-vdW-DF2": 0.14, "r²SCAN+rVV10": 0.17, "optB88-vdW": 0.11, "RPBE": -0.01, "range": "0.18 eV, 167% of their mean size (0.06 eV without RPBE)", "signs": "too near zero to tell"}, "rates": {"about": "By transition-state theory, at kT/h over the highest in free energy of the top and the two sides, with no tunnelling, diffusion or count of equivalent paths. Where two fragments meet, a constant is per site, and is to be multiplied by both coverages. The adsorbate's atoms vibrate harmonically on a rigid slab, with imaginary modes and those under 50 cm⁻¹ raised to that, which understates the entropy of what is loosely bound.", "°C": [200, 300, 400], "forward": {"rev-vdW-DF2_zero_point_change_to_the_top_eV": -0.12, "rev-vdW-DF2_prefactor_over_the_top_at_300_°C_per_s": "5.5e+12", "log10_rate_constant_per_s": {"rev-vdW-DF2": [4.3, 5.8, 6.8], "r²SCAN+rVV10": [3.0, 4.7, 5.9], "optB88-vdW": [4.2, 5.7, 6.8], "RPBE": [3.8, 5.4, 6.5], "range": [1.3, 1.1, 0.9], "range_without_RPBE": [1.3, 1.1, 0.9]}}, "backward": {"rev-vdW-DF2_zero_point_change_to_the_top_eV": -0.16, "rev-vdW-DF2_prefactor_over_the_top_at_300_°C_per_s": "3.5e+12", "log10_rate_constant_per_s": {"rev-vdW-DF2": [6.1, 7.2, 8.0], "r²SCAN+rVV10": [5.0, 6.4, 7.3], "optB88-vdW": [5.6, 6.9, 7.7], "RPBE": [3.9, 5.5, 6.5], "range": [2.2, 1.7, 1.5], "range_without_RPBE": [1.1, 0.8, 0.7]}}}, "in_rev-vdW-DF2": {"apart": {"NH*": "N to 3 Mo", "NH2*": "N to 2 Mo", "N*": "N to 3 Mo"}, "along_the_path": {"before": {"eV_against_the_top_on_the_structures_mesh": -0.63, "parting_N1–H2_Å": 1.03, "forming_H2–N3_Å": 2.72, "bonded": "N to 3 Mo; N to 2 Mo"}, "top": {"eV_against_the_top_on_the_structures_mesh": 0.0, "parting_N1–H2_Å": 1.29, "forming_H2–N3_Å": 1.35, "bonded": "N to 3 Mo; N to 2 Mo"}, "after": {"eV_against_the_top_on_the_structures_mesh": -0.65, "parting_N1–H2_Å": 2.62, "forming_H2–N3_Å": 1.03, "bonded": "N to 3 Mo; N to 2 Mo"}}, "at_the_top": {"bonds_to_the_slab_Å": {"N1–Mo(s)": [2.0, 2.06, 2.11], "N3–Mo(s)": [2.07, 2.08]}, "own_bonds_Å": {"N1–H2": 1.29, "H2–N3": 1.35, "N3–H4": 1.03}, "bader_charge_e": -1.74, "bader_charges_e": {"N1": -1.28, "H2": 0.46, "N3": -1.27, "H4": 0.35}, "work_function_eV": {"clean": 4.45, "with_it": 4.31}, "d_band_centre_of_the_bonded_atoms_when_clean_eV": -0.19, "largest_move_of_a_slab_atom_Å": 0.12, "wavenumbers_cm-1": "1531i 302 339 379 407 549 635 675 692 1120 1352 3336", "structure_Å": "N1 0.00 0.00 0.22; H2 -0.65 -0.79 1.01; N3 -1.51 -1.76 1.38; H4 -1.62 -1.82 2.40; Mo(s) -1.09 -0.62 -1.47; Mo(s) -0.15 1.85 -0.66; Mo(s) 1.80 -0.10 -0.64; Mo(s) -3.10 -1.41 0.10; Mo(s) -1.04 -3.29 0.05"}}, "run_times": ["a search for a fragment's poses with the learned potential PET-MAD (68 atoms): 96 s on 16 vCPUs (AMD EPYC).", "a search for a step's saddles with the learned potential PET-MAD (70 atoms): 959 s on 16 vCPUs (AMD EPYC 9755).", "rev-vdW-DF2 search for a saddle and its ends in our DFT code, with the learned potential PET-MAD choosing the steps (70 atoms): 898 s on 16 vCPUs (AMD EPYC 9755).", "rev-vdW-DF2 relaxation of a slab in our DFT code (66 atoms): 29 s on 16 vCPUs (AMD EPYC).", "rev-vdW-DF2 single point on a slab in our DFT code, with a search for lower electronic states, 3 runs (66 to 70 atoms): 16 to 599 s each on 16 vCPUs (AMD EPYC, AMD EPYC 9755).", "r²SCAN+rVV10 single point on a slab in our DFT code, with a search for lower electronic states, 2 runs (66 to 70 atoms): 117 to 291 s each on 16 vCPUs (AMD EPYC, AMD EPYC 9755).", "optB88-vdW single point on a slab in our DFT code, with a search for lower electronic states, 2 runs (66 to 70 atoms): 36 to 108 s each on 16 vCPUs (AMD EPYC, AMD EPYC 9755).", "RPBE single point on a slab in our DFT code, with a search for lower electronic states, 2 runs (66 to 70 atoms): 34 to 88 s each on 16 vCPUs (AMD EPYC, AMD EPYC 9755).", "searches for saddles and their ends with a learned potential, and not DFT (70 atoms): 24 s on one shared H100.", "rev-vdW-DF2 force constants of an adsorbate by finite differences in our DFT code (70 atoms): 717 s on 16 vCPUs (AMD EPYC 9755)."]}